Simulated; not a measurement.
{"property": "formation energy and charge levels of a defect in a 2D semiconductor or insulator", "host": "monolayer WS₂ (2H) under 2% biaxial tension", "formula": "WS2", "defect": "an adatom of Cu", "symbol": "Cu_ad", "series": ["Adatoms on monolayer WS₂ under 2% biaxial tension, with what is put in changing", "Cu_ad in monolayer WS₂, with the biaxial strain changing"], "method": "Plane-wave PAW DFT in our DFT code, on a free-standing monolayer that repeats only in its plane, with no symmetry and no vibrations. r²SCAN+rVV10 made 76 rough relaxations in a cell of 48 sites at one k-point, from different sites, remade bonds, random moves and net spins, and from the lowest neutral shapes among 120 relaxations in a learned potential. The search had no starts from the learned potential PET-MAD. In 3,051 other cases its starts gave a neutral form over 0.1 eV (4% of a typical gap) below the other first starts' in 1.0%, and such a form of another defect in 2.4%. That test covered only neutral states. r²SCAN+rVV10 relaxed the lowest few at each charge in the main cell of 108 sites at Γ, and HSE06, which has no dispersion here, relaxed the lowest few of those, and each charge's shape at the next. r²SCAN+rVV10 also tried HSE06's lowest. rev-vdW-DF2 relaxed only r²SCAN+rVV10's lowest, or failing that HSE06's. Each of these three functionals has its own lattice, which is strained and held. Forces were brought under 0.025 eV/Å. The charges from −2 to +2 were tried. The screened hybrid is a single point on HSE06's structure. It is r²SCAN with a share of exact exchange that follows the sheet's calculated screening, from 6% at short range to 100% at long range. Spin–orbit coupling is only in the values that name it, which are single points with any moment along the normal. Each listed charge's lowest state in the main cell was tested by our DFT code's search for lower electronic states. A charged cell is corrected to a lone defect by our own form of the dielectric-slab correction (after Komsa and others, Phys. Rev. X 4, 031044), with r²SCAN+rVV10's static polarisabilities and the far atoms' potentials.", "lab_check_and_known_error": "This kind missed its lab check for levels, sites and ionisation energies, and passed it for the type of doping. The levels were measured by tunnelling in Mo and W dichalcogenides on substrates, while these sheets are free, and are themselves uncertain by 0.1 to 0.35 eV. With spin–orbit shifts added, HSE06's one-electron levels missed 21 measured depths by 0.30 eV on average (14% of the gap, against a mark of 10%), mostly by being shallower, and ordered 87% of clearly different pairs rightly. Its charge transition levels missed 12 by 0.29 eV (15%), the screened hybrid's by 0.27 (14%), and both ordered only 55% rightly. HSE06 had the measured type of doping in 24 of 26 cases, and the site, shape or spin in 10 of 14, some of them measured on thicker crystals, and two hosts' ionisation energies missed by 3% on average. Before doubtful measurements were set aside those were 25 of 29, 10 of 15 and, for three hosts, 6%. No formation energy was checked against a measurement. In r²SCAN+rVV10, and mostly in Mo and W dichalcogenides, a cell about twice as large moved formation energies and levels by 0.02 eV on average (under 1% of the mean energy or gap), though a shallow carrier's can move by 0.2. In that functional VASP repeated 49 formation energies to 0.02 eV on average (0.7% of their mean size), and 99 levels to under 0.01 eV (0.3% of the gap). In 59 cases from across this kind, a search with three times the starts found an HSE06 state that was over 0.1 eV lower (4% of a typical gap) at 10 of 195 charges, by up to 0.85 eV, though at none in a Mo or W dichalcogenide.", "definitions": "A defect counts as named while its guests stay near their sites and no other atom leaves its own by most of a bond. Other defects of the same atoms, such as swaps, weren't searched in full. Charge transition levels are thermodynamic, between the lowest shapes and spins found at each charge, and include the weakly screened energy of charging a sheet in vacuum. Of the band gaps, only the screened hybrid's and G₀W₀'s have that energy too, so a level just beyond another method's edge (a negative depth) can be inside a free sheet's gap. The screened hybrid's depths can be a few tenths of an eV too large, as its gap is mostly wider than G₀W₀'s and lacks spin–orbit coupling. A substrate or a dielectric would narrow the gap, and make donors and acceptors shallower. A carrier spreads over the cell if its mean weight on the outer half of the atoms is over 60% of that on all. A charge that is only such a carrier isn't counted, and a method that doesn't hold a charge has no value for its levels. A defect that is positive at mid-gap acts as a donor, and one that is negative as an acceptor, while a neutral one may still be a deep trap. There two charges are given where a level lies within 0.1 eV, and a neutral defect's spread carrier counts as given up. The screening length is 2π times the in-plane polarisability. One-electron levels are Kohn–Sham eigenvalues above that method's valence band, aligned by the far atoms with no charge correction. They're among the ten bands on either side of the last filled one, less those that spread over the cell. Without spin or spin–orbit coupling each holds two electrons. HSE06's solid reservoirs have r²SCAN+rVV10's cells, which are scaled to its own minimum unless they hold layers, chains or molecules. In a limit that is rich in one of the host's elements, the monolayer sets the other's, and no further compound is considered. A method in which the monolayer is unstable against its elements has no such limits. Heights count from the bent sheet, and nearest atoms are in Å from the defect's middle, with z along the normal. Moments are Hirshfeld's. A small v is a vacancy.", "notes": ["At the charge +2, r²SCAN+rVV10 didn't hold a further hole at the defect.", "In HSE06 the level to the charge -1 lies well inside the conduction band, and isn't listed.", "At the charge -2, r²SCAN+rVV10 didn't hold a further electron at the defect."], "host_values": {"lattice_constants_Å": {"HSE06": [3.222], "r²SCAN+rVV10": [3.233], "rev-vdW-DF2": [3.237]}, "bonds_in_HSE06_Å": {"W–S": [2.41]}, "band_gap_eV": {"HSE06": 1.87, "screened hybrid": 2.42, "r²SCAN+rVV10": 1.47, "rev-vdW-DF2": 1.45, "r²SCAN+rVV10 with spin–orbit coupling": 1.43}, "valence_band_from_the_vacuum_eV": {"HSE06": -6.02, "screened hybrid": -6.32, "r²SCAN+rVV10": -5.82, "rev-vdW-DF2": -5.87, "r²SCAN+rVV10 with spin–orbit coupling": -5.79}, "static_screening_length_in_r²SCAN+rVV10_Å": 39.2, "formation_energy_eV_per_formula_unit": {"HSE06": -2.7, "r²SCAN+rVV10": -2.51, "rev-vdW-DF2": -2.45}}, "formation_energy_when_neutral_eV": {"caution": "Some of these results are doubtful; see the notes after them.", "from fcc Cu": {"HSE06": 2.32, "r²SCAN+rVV10": 2.58, "rev-vdW-DF2": 2.43}, "notes_on_the_results": {"caution": ["A carrier spreads over the cell, so this value depends on the cell's size. In r²SCAN+rVV10 it moves by +0.11 eV from Γ to the zone's boundary."]}}, "energy_released_as_the_free_neutral_atom_joins_the_sheet_eV": {"HSE06": 0.76, "r²SCAN+rVV10": 1.56, "rev-vdW-DF2": 1.16}, "charge_with_the_Fermi_level_at_mid_gap": {"HSE06": "+1", "screened hybrid": "+1", "r²SCAN+rVV10": "+1", "rev-vdW-DF2": "+1"}, "charges_stable_within_the_gap": {"HSE06": [1, 0], "screened hybrid": [1, 0]}, "charge_transition_levels": [{"transition": "(+1/0)", "caution": "Some of these results are doubtful; see the notes after them.", "from_the_vacuum_eV": {"HSE06": -4.64, "screened hybrid": -4.69, "r²SCAN+rVV10": -4.78, "rev-vdW-DF2": -4.92, "r²SCAN+rVV10 with spin–orbit coupling": -4.79}, "above_the_valence_band_eV": {"HSE06": 1.38, "screened hybrid": 1.63, "r²SCAN+rVV10": 1.04, "rev-vdW-DF2": 0.95, "r²SCAN+rVV10 with spin–orbit coupling": 1.0}, "below_the_conduction_band_eV": {"HSE06": 0.49, "screened hybrid": 0.79, "r²SCAN+rVV10": 0.43, "rev-vdW-DF2": 0.5, "r²SCAN+rVV10 with spin–orbit coupling": 0.43}, "notes_on_the_results": {"caution": ["A carrier spreads over the cell, so this is a shallow, band-like level whose depth is mostly set by the cell's size, above all in the screened hybrid. In r²SCAN+rVV10 it moves by +0.12 eV from Γ to the zone's boundary."]}}], "agreement_of_the_methods": "HSE06, r²SCAN+rVV10 and rev-vdW-DF2 agree on the sign of the formation energy from the elements, and span 0.26 eV, or 10% of the largest. HSE06, screened hybrid, r²SCAN+rVV10 and rev-vdW-DF2 agree on its charge at mid-gap. From the vacuum, the 4 functionals' (+1/0) levels span 0.28 eV, or 15% of HSE06's gap.", "states": [{"charge": 1, "method": "HSE06", "net_spin_μB": 0, "structure": "One Cu lies 1.23 Å beyond the sheet's outer plane of atoms, in line with a site of W along the normal, with 3 S at 2.28 Å and 1 W at 2.77 Å.", "Bader_charges_e": ["Cu +0.59"], "one_electron_levels_in_the_gap_eV": {"HSE06": [], "r²SCAN+rVV10 with spin–orbit coupling": []}, "charge_correction_eV": 0.85, "nearest_atoms": ["Cu 0.00 0.00 2.80", "S 0.00 1.92 1.58", "S 1.67 -0.96 1.58", "S -1.67 -0.96 1.58", "W 0.00 0.00 0.03"]}, {"charge": 0, "method": "HSE06", "net_spin_μB": 1, "structure": "One Cu lies 1.20 Å beyond the sheet's outer plane of atoms, in line with a site of W along the normal, with 3 S at 2.27 Å and 1 W at 2.74 Å.", "largest_moments_μB": ["W 0.18", "W 0.07", "W 0.07", "W 0.07", "W 0.06", "W 0.06", "W 0.06"], "Bader_charges_e": ["Cu +0.56"], "electrons_spread_over_the_cell": 1, "one_electron_levels_in_the_gap_eV": {"HSE06": [], "r²SCAN+rVV10 with spin–orbit coupling": []}, "nearest_atoms": ["Cu 0.00 0.00 2.75", "S 0.00 1.92 1.55", "S -1.67 -0.97 1.56", "S 1.67 -0.97 1.56", "W 0.00 0.00 0.01"], "next_states_found": [{"higher_by_eV": {"HSE06": 0.19}, "net_spin_μB": 1, "structure": "One Cu lies 1.61 Å beyond the sheet's outer plane of atoms, in a hollow, with 3 S at 2.44 Å."}]}], "lowest_neutral_shapes_of_the_search": [{"method": "r²SCAN+rVV10, roughly, in the small cell", "above_the_lowest_eV": 0.0, "net_spin_μB": 1, "structure": "One Cu lies 1.24 Å beyond the sheet's outer plane of atoms, in line with a site of W along the normal, with 3 S at 2.26 Å and 1 W at 2.78 Å."}, {"method": "r²SCAN+rVV10, roughly, in the small cell", "above_the_lowest_eV": 0.17, "net_spin_μB": 1, "structure": "One Cu lies 1.39 Å beyond the sheet's outer plane of atoms, in a hollow, with 3 S at 2.31 Å and 3 W at 3.47 Å."}], "run_times": ["r²SCAN+rVV10 single point in our DFT code (48 atoms): 14 s on 4 vCPUs (AMD EPYC).", "r²SCAN+rVV10 rough relaxations of the search, up to eight in turn, in our DFT code, 14 runs (49 atoms): 133 to 6,217 s each on 4 vCPUs (AMD EPYC 9755).", "relaxations with a learned potential, and not DFT (49 atoms): 7 s on one shared H100.", "r²SCAN+rVV10 single point in our DFT code, 5 runs (108 to 109 atoms): 24 to 132 s each on 16 vCPUs (AMD EPYC, AMD EPYC 9755, Intel Xeon 6975P-C).", "r²SCAN+rVV10 relaxation in our DFT code, 10 runs (109 atoms): 84 to 299 s each on 16 vCPUs (AMD EPYC 9755, Intel Xeon Platinum 8488C).", "HSE06 single point in our DFT code (108 atoms): 12 s on one H200.", "HSE06 relaxation in our DFT code, 5 runs (109 atoms): 12 to 28 s each on one H100.", "HSE06 search for a lower electronic state in our DFT code, 3 runs (109 atoms): 38 to 107 s each on one H100.", "r²SCAN+rVV10 search for a lower electronic state in our DFT code, 3 runs (109 atoms): 428 to 2,816 s each on 16 vCPUs (AMD EPYC 9755).", "screened hybrid single point in our DFT code (108 atoms): 218 s on 32 vCPUs (AMD EPYC).", "screened hybrid single point with a search for a lower electronic state in our DFT code, 3 runs (109 atoms): 30 to 103 s each on one H100.", "rev-vdW-DF2 single point in our DFT code (108 atoms): 20 s on 16 vCPUs (AMD EPYC).", "rev-vdW-DF2 relaxation with a search for a lower electronic state in our DFT code, 3 runs (109 atoms): 91 to 404 s each on 16 vCPUs (AMD EPYC 9755).", "r²SCAN+rVV10 spin–orbit single point in our DFT code (108 atoms): 127 s on 32 vCPUs (Intel Xeon).", "r²SCAN+rVV10 spin–orbit single point with a search for a lower electronic state in our DFT code, 3 runs (109 atoms): 17 to 35 s each on one H100."]}